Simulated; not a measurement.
{"formula": "Zr3Mn8In", "space_group": "P3m1", "property": "orbital make-up of the electronic states", "method": {"name": "r²SCAN, with Löwdin's projections of the states", "program": "our DFT code", "known_error": "In our tests on 61 crystals, our DFT code and VASP agreed within 0.05 eV on a centre and 1 point on a share nine times in ten, but another choice of orbitals often changes a share by 10 to 60% of itself, and typically moves a centre by 0.1 eV, or by 0.3 for an early metal's d and 0.7 for a metal's p."}, "notes": ["Our DFT code projects the states on free atoms' orbitals, made orthogonal by Löwdin's method, and our own script averages over energy, so counts and shares are approximate.", "A shell's centre is the mean energy of the middle 80% of its filled states, over all its element's atoms, and its marks are the means around their 10% and 90% points. Its count includes its share of the bonds, so a formally empty shell has one too.", "Energies are from the Fermi level, and states are counted down to −12 eV, or −17 for Zr 4d, In 5s and In 5p. A shell may have gaps between its marks, so its centre is a mean and needn't be a level. Weight in a distant band can pull a mark far out, and the centre too.", "Densities of states are of both spins, and are converged to about 5%, except beside narrow peaks and in dips. Those at the Fermi level are averaged over about 0.1 eV, so beside a steep edge they take in its tail.", "The rest of the states lies in shells that aren't named, such as most elements' outer s, or in no orbital, as between the atoms. Most metals' empty p shells aren't projected on, so their neighbours' counts and shares take in part of that weight.", "These states are calculated without spin–orbit coupling, which would split In 5p.", "The remaining notes are on the crystal's structure and ground state.", "A non-collinear magnetic order, of which none was calculated, may be lower.", "r²SCAN can give a metal moments that are too large, or that the real one lacks, and can choose the wrong order.", "r²SCAN's large moments on Mn made several metals' volumes over 5% too large in our tests."], "caution": "The crystal's structure or ground state is in some doubt; see the notes after the results.", "structure": {"cell": {"a": 5.235, "c": 8.35}, "sites": [["Zr", "1a", 0, 0, 0], ["Zr", "1a", 0, 0, 0.3575], ["Zr", "1b", "1/3", "2/3", 0.505], ["Mn", "1c", "2/3", "1/3", 0.4296], ["Mn", "1c", "2/3", "1/3", 0.9325], ["Mn", "3d", 0.4966, 0.5034, 0.186], ["Mn", "3d", 0.8376, 0.1624, 0.6796], ["In", "1b", "1/3", "2/3", 0.8729]], "relaxed_in": "r²SCAN", "starting_structure": "a calculated one, made by putting other elements into a structure from the Materials Project or the Crystallography Open Database and relaxing it with the learned potential PET-OMat"}, "values": {"filled_shells": {"Zr 4d": {"electrons_per_atom": 3.3, "centre_eV": -1.77, "lower_mark_eV": -4.2, "upper_mark_eV": -0.3}, "Mn 3d": {"electrons_per_atom": 5.6, "centre_eV": -2.9, "lower_mark_eV": -4.0, "upper_mark_eV": -0.9}, "In 5s": {"electrons_per_atom": 1.3, "centre_eV": -6.32, "lower_mark_eV": -7.9, "upper_mark_eV": -2.2}, "In 5p": {"electrons_per_atom": 2.9, "centre_eV": -2.98, "lower_mark_eV": -5.4, "upper_mark_eV": -0.8}}, "states_at_the_fermi_level_per_eV_per_atom": 0.67, "mean_states_per_eV_per_atom_in_ranges_from_the_fermi_level": {"−1.5 to 0 eV": 0.9, "−0.3 to 0 eV": 0.82, "0 to 0.3 eV": 0.65, "0 to 1.5 eV": 1.02}, "shares_at_the_fermi_level_percent": {"Mn 3d": 50, "Zr 4d": 29, "In 5p": 3, "the rest": 17}, "states_at_the_fermi_level_per_eV_per_atom_of_its_element": {"Zr 4d": 0.79, "Mn 3d": 0.5, "In 5s": 0.018, "In 5p": 0.26}}, "ground_state": {"method": "r²SCAN", "program": "our DFT code", "energy_above_hull_meV_per_atom": 14, "magnetic_order": "antiferromagnetic"}, "notes_on_the_results": {"notes": ["Within 1.5 eV of the Fermi level the density of states, per eV and atom and averaged over about 0.1 eV, is highest (1.32) at +1.20 eV. Within 1.5 eV of the Fermi level it is lowest (0.62) at +0.10 eV.", "The remaining notes are on the crystal's structure and ground state.", "In its magnetic order, a distortion strains the crystal by up to 1.2% and shifts atoms by up to 0.08 Å, which is averaged out in the structure that is given."]}, "run_times": {"this_property": ["Our DFT code, r²SCAN single point with density of states (24 atoms, 140 k-points, 832-point k-mesh for the density of states, spin-polarised): 6.5 min on 16 vCPUs (AMD EPYC)."]}}